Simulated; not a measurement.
{"formula": "Co3Pt2", "space_group": "Fdd2", "property": "magnetocrystalline anisotropy and orbital moments", "method": {"name": "r²SCAN with spin–orbit coupling, in the projected form, by second variation, summed by tetrahedra, without the spins' canting", "program": "dft", "known_error": "On 20 ferromagnetic metals in our tests, given their measured structures and orders, it had the measured easy direction for 16 and the anisotropy constant within a factor of two for 10, but another order can reverse its sign. r²SCAN has no unique form for spins that can tilt. On 60 random magnets with small cells, in the DFT code but with smearing, older PAW data and coarser k-meshes, the spin–orbit part in its multicollinear form, which we trust less, differed from the projected form's by a median of 21%, and had the other sign for 6."}, "notes": ["The anisotropy field is 2K/M, the magnetic hardness is √(K/μ₀M²), and the bound on the energy product is for a coercivity as large as that field.", "With so heavy an element, second variation can be a third off a self-consistent result.", "The anisotropy is for 0 K, and includes the dipolar energy. We haven't tested the orbital moments against measurements.", "An element's sites are numbered as they come in the structure.", "The remaining notes are on the crystal's structure and ground state.", "r²SCAN puts the magnetic metals Cr, Fe and Co too low in energy beside many of their compounds, so one that has been made can seem unstable, most of all where that element is among its competing phases.", "r²SCAN can give a metal moments that are too large, or that the real one lacks, and can choose the wrong order."], "structure": {"cell": {"a": 8.748, "b": 12.684, "c": 4.676}, "sites": [["Co", "8a", 0, 0, 0], ["Co", "16b", 0.0478, 0.1057, 0.4088], ["Pt", "16b", 0.0419, 0.1983, 0.8968]], "relaxed_in": "r²SCAN", "starting_structure": "a calculated one from the Alexandria database"}, "values": {"anisotropy_constant_MJ_per_m3": 0.7, "anisotropy_energy_meV_per_magnetic_atom": 0.095, "easy_axis": "a", "hard_axis": "c", "direction_is_clear_of_the_k_point_error": true, "anisotropy_field_T": 1.4, "magnetic_hardness_parameter": 0.76, "bound_on_the_energy_product_kJ_per_m3": 304, "spin_magnetisation_T": 1.24, "orbital_moments_μB": {"spins along a": {"Co1": 0.068, "Co2": 0.076, "Pt": 0.109}, "spins along b": {"Co1": 0.064, "Co2": 0.057, "Pt": 0.106}}}, "ground_state": {"method": "r²SCAN", "program": "dft", "energy_above_hull_meV_per_atom": 98, "magnetic_order": "ferromagnetic"}, "notes_on_the_results": {"notes": ["Spin–orbit coupling is added to the collinear state by second variation. In r²SCAN the spin moments within atomic spheres are Co1 2.15, Co2 2.15, Pt 0.41 μB. The magnetic atoms are taken to be those of Co1 and Co2.", "The easiest direction is a. Spins along b cost 0.095 meV per magnetic atom more, and along c, the hardest, 0.142. The barrier between the first two is K = 0.70 MJ/m³, to within about 0.13 from the k-points and how they are summed.", "In meV per magnetic atom, the energy along b less that along a is made of +0.123 from spin–orbit coupling in second variation with smearing, −0.028 from removing the smearing and +0.000 from the dipolar fields between the atoms (without a sample's shape). Half the change in each element's spin–orbit energy is Co +0.157, Pt −0.047. That splits what two elements cause together equally between them, and would add up to the first part if second order were exact.", "Orbital moments are means over a site's atoms, projected on orthogonalised (Löwdin) atomic orbitals, in second variation, and positive where parallel to the atom's spin.", "The dipolar part is summed over the spin density of the run without spin–orbit coupling. It leaves out each atom's field on itself, taking an atom to be all the points that lie nearest to it.", "In its projected form, r²SCAN sees the spin density only along the direction that is being tested, so a tilt of the spins away from that direction has no exchange field. Symmetry lets the spins cant when they lie along some of these directions. The projected form leaves out the energy of that canting, which can exceed the whole anisotropy, and reverse its sign.", "The finest k-mesh has 8,748 points. The directions' energies are summed on it by tetrahedra, which have no smearing but converge more slowly with the k-mesh. The density, the spin and orbital moments and the elements' shares have a Gaussian smearing of 0.1 eV. The PAW data and the cutoff, of 627 eV, are the defaults of the DFT code."]}, "run_times": {"this_property": ["r²SCAN single point (10 atoms, 324 k-points, spin-polarised): 66 s on 8 vCPUs (Intel Xeon).", "NumPy and SciPy, dipolar sum over the spin density: 4 s on 8 vCPUs (Intel Xeon).", "r²SCAN single point with force-theorem magnetic anisotropy, continued from the converged state, 2 runs (10 atoms, 324 k-points, spin-polarised): 6.9 min (2,592-point k-mesh for the non-self-consistent bands) and 15 min (8,748-point k-mesh for the non-self-consistent bands) on 8 vCPUs (Intel Xeon).", "Together these used 3.1 vCPU-hours."]}}